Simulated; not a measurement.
{"formula": "SrCuThSe4", "space_group": "P2_1/m", "property": "orbital make-up of the electronic states", "method": {"name": "r²SCAN+rVV10, with Löwdin's projections of the states", "program": "our DFT code", "known_error": "In our tests on 61 crystals, our DFT code and VASP agreed within 0.05 eV on a centre and 1 point on a share nine times in ten, but another choice of orbitals often changes a share by 10 to 60% of itself, and typically moves a centre by 0.1 eV, or by 0.3 for an early metal's d and 0.7 for a metal's p."}, "notes": ["Our DFT code projects the states on free atoms' orbitals, made orthogonal by Löwdin's method, and our own script averages over energy, so counts and shares are approximate.", "A shell's centre is the mean energy of the middle 80% of its filled states, over all its element's atoms, and its marks are the means around their 10% and 90% points. Its count includes its share of the bonds, so a formally empty shell has one too.", "Energies are from the Fermi level, and states are counted down to −12 eV, or −17 for Th 6d and Se 4p. A shell may have gaps between its marks, so its centre is a mean and needn't be a level. Weight in a distant band can pull a mark far out, and the centre too.", "Densities of states are of both spins, and are converged to about 5%, except beside narrow peaks and in dips. Those at the Fermi level are averaged over about 0.1 eV, so beside a steep edge they take in its tail.", "The rest of the states lies in shells that aren't named, such as most elements' outer s, or in no orbital, as between the atoms. Most metals' empty p shells aren't projected on, so their neighbours' counts and shares take in part of that weight.", "The empty d shell of Sr is projected on for the shares, and not for the counts.", "The d shells of Sr and Th are wide enough to take in part of the neighbours' states, so their weight in the filled states and at the Fermi level can be too high.", "The f shell of Th is empty in the free atom, so its count is mixed in from other states, and its weight in the filled states and at the Fermi level depends much on the projection.", "These states are calculated without spin–orbit coupling, which would split Se 4p, Th 5f and Th 6d."], "values": {"filled_shells": {"Cu 3d": {"electrons_per_atom": 9.7, "centre_eV": -2.83, "lower_mark_eV": -4.2, "upper_mark_eV": -1.4}, "Th 6d": {"electrons_per_atom": 2.4, "centre_eV": null, "lower_mark_eV": null, "upper_mark_eV": -1.8}, "Th 5f": {"electrons_per_atom": 0.6, "centre_eV": -2.26, "lower_mark_eV": -4.2, "upper_mark_eV": -0.9}, "Se 4p": {"electrons_per_atom": 4.7, "centre_eV": -3.29, "lower_mark_eV": -5.2, "upper_mark_eV": -1.4}}, "states_at_the_fermi_level_per_eV_per_atom": 0.078, "mean_states_per_eV_per_atom_in_ranges_from_the_fermi_level": {"−1.5 to 0 eV": 0.39, "−0.3 to 0 eV": 0.084, "0 to 0.3 eV": 0.078, "0 to 1.5 eV": 0.15}, "shares_at_the_fermi_level_percent": {"Se 4p": 69, "Cu 3d": 12, "Th 5f": 9, "Th 6d": 3, "Sr 4d": 1, "the rest": 7}, "states_at_the_fermi_level_per_eV_per_atom_of_its_element": {"Sr 4d": 0.006, "Cu 3d": 0.064, "Th 6d": 0.017, "Th 5f": 0.047, "Se 4p": 0.093}}, "structure": {"cell": {"a": 7.067, "b": 5.97, "c": 8.602, "beta": 107.46}, "sites": [["Sr", "2e", 0.2383, 0.25, 0.4377], ["Cu", "2e", 0.752, 0.25, 0.8158], ["Th", "2e", 0.233, 0.25, 0.9354], ["Se", "2e", 0.9224, 0.25, 0.099], ["Se", "2e", 0.9304, 0.25, 0.6233], ["Se", "4f", 0.4843, 0.5108, 0.7654]], "relaxed_in": "r²SCAN+rVV10", "starting_structure": "a calculated one from the Alexandria database"}, "ground_state": {"method": "r²SCAN+rVV10", "program": "our DFT code", "energy_above_hull_meV_per_atom": 13, "magnetic_order": "none"}, "notes_on_the_results": {"notes": ["Part of Th 6d lies far down, among the s bands, which pull its lower mark down to −12.7 eV, and can pull its centre too, which comes out at −4.49 eV, so neither is given as a value.", "Within 1.5 eV of the Fermi level the density of states, per eV and atom and averaged over about 0.1 eV, is highest (1.01) at −1.45 eV. Within 1.5 eV of the Fermi level it is lowest (0.078) at the Fermi level."]}, "run_times": {"this_property": ["Our DFT code, r²SCAN+rVV10 single point with density of states, 2 runs (14 atoms, 180 k-points, 880-point k-mesh for the density of states): 1.8 to 2.4 min each on 16 vCPUs (Intel Xeon).", "Of these, the runs added for the analysis of the shells (methods run: r²SCAN+rVV10) used 28 vCPU-minutes.", "Of these, the runs added for the analysis of the Fermi level (methods run: r²SCAN+rVV10) used 39 vCPU-minutes.", "A calculation may also rest on runs that weren't added for it."]}}